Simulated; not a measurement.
{"formula": "Pt2AuGa4", "space_group": "C2/m", "property": "plasma frequency and Fermi velocity", "method": {"name": "r²SCAN", "program": "The DFT code and BoltzTraP2 26.3.1", "known_error": "In our tests on 28 metals, its plasma frequencies missed the measured ones by 13% in the median and were mostly too high, most of all in the magnets Fe and FeSn, at 1.7 and 2.6 times the measured."}, "notes": ["BoltzTraP2 interpolated the bands from 1248 irreducible k-points. The sums over the Fermi surface are at 300 K, without spin–orbit coupling. The plasma frequency is Drude's, unscreened. All electrons are taken to have one mean free path λ, which isn't calculated. Correlations that make electrons heavier are left out."], "structure": {"cell": {"a": 6.836, "b": 3.919, "c": 9.496, "beta": 103.92}, "sites": [["Pt", "4i", 0.0991, 0, 0.2985], ["Au", "2a", 0, 0, 0], ["Ga", "4i", 0.1931, 0, 0.5816], ["Ga", "4i", 0.385, 0, 0.1605]], "relaxed_in": "r²SCAN", "starting_structure": "a calculated one from the Alexandria database"}, "values": {"plasma_frequency_eV": 6.55, "rms_fermi_velocity_1e5_m_per_s": 9.2, "resistivity_times_mean_free_path_1e-16_ohm_m2": 11.2, "lowest_plasma_frequency_eV": 4.71, "highest_plasma_frequency_eV": 7.33, "resistivity_times_mean_free_path_along_best_axis_1e-16_ohm_m2": 9.27, "resistivity_times_mean_free_path_along_worst_axis_1e-16_ohm_m2": 18.1}, "ground_state": {"method": "r²SCAN", "program": "dft", "energy_above_hull_meV_per_atom": 17, "magnetic_order": "none"}, "notes_on_the_results": {"notes": ["The plasma frequency is 7.33 eV along a, 7.25 along b and 4.71 normal to the ab plane, with a root mean square of 6.55. On their own k-mesh, these sums have 0.34 states per eV and atom at the Fermi level.", "The resistivity times λ is 9.27 × 10⁻¹⁶ Ω m² along a, 9.48 along b and 18.1 normal to the ab plane, with a harmonic mean of 11.2.", "The remaining notes are on the crystal's structure and ground state.", "The crystal's structure is within 0.1 Å of space group R-3m."]}, "run_times": {"this_property": ["r²SCAN single point with band energies, 5 runs (7 atoms, 400 k-points): from 12 s (bands at 320 k-points) to 24 s (bands at 1,248 k-points) on 16 vCPUs (AMD EPYC), summing to 83 s.", "BoltzTraP2, band interpolation and Boltzmann transport, 3 runs (7 atoms, 6 bands): from 20 s (189 irreducible k-points) to 25 s (1,248 irreducible k-points) on 4 vCPUs (Intel Xeon), summing to 65 s.", "Together these used 26 vCPU-minutes."]}}